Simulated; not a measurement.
{"formula": "Li3(NH3)12AsSe4", "space_group": "I-43m", "property": "band gap under pressure", "method": {"name": "r²SCAN+rVV10, from cells of slightly less and more volume with the shape and atoms relaxed, at 0 K", "program": "dft", "known_error": "In our tests of r²SCAN on nine mostly stiff crystals without moments, the gap's dE/d ln V was on average 1.0 eV from the measured one and its dE/dP 7 meV per GPa, though a soft crystal's error per GPa can be many times that."}, "notes": ["Its molecules, chains or layers are only weakly bound to one another, so the modulus, and any slope per GPa, is rough.", "The remaining notes are on the crystal's structure and ground state.", "In a crystal of molecules, the gap in r²SCAN+rVV10 was typically 35 to 45% narrower than by G₀W₀ in our tests."], "caution": "Some of these results are doubtful; see the notes after them.", "structure": {"cell": {"a": 10.242}, "sites": [["Li", "6b", 0, 0.5, 0.5], ["As", "2a", 0, 0, 0], ["N", "24g", 0.1204, 0.1204, 0.3869], ["H", "24g", 0.0919, 0.0919, 0.2956], ["H", "48h", 0.1081, 0.2189, 0.3894], ["Se", "8c", 0.3692, 0.3692, 0.3692]], "relaxed_in": "r²SCAN+rVV10", "starting_structure": "a measured one from the Crystallography Open Database"}, "values": {"gap_slope_with_pressure_meV_per_GPa": 115, "gap_slope_with_log_volume_eV": -1.75, "least_direct_gap_slope_with_log_volume_eV": -1.71, "hydrostatic_bulk_modulus_GPa": 15.3}, "ground_state": {"method": "r²SCAN+rVV10", "program": "dft", "energy_above_hull_meV_per_atom": 0, "band_gap_eV": 2.33, "magnetic_order": "none"}, "notes_on_the_results": {"notes": ["With 2% less and more volume (steps of 0.02 in ln V), and the shape and atoms relaxed, the pressure changes by +0.33 and −0.28 GPa, which is a bulk modulus of 15.3 GPa.", "The r²SCAN+rVV10 gap changes by +35 meV when squeezed and by −35 meV when stretched, so dE/d ln V is −1.75 eV and dE/dP is 114.6 meV per GPa.", "The least direct gap changes by +35 meV when squeezed and by −33 meV when stretched, so its dE/d ln V is −1.71 eV and its dE/dP is 112.1 meV per GPa.", "A small strain leads to a lower energy, so the structure may be unstable, and these results are for it with its symmetry kept.", "The remaining notes are on the crystal's structure and ground state.", "Its volume ends 7% smaller than in the measured structure from which it began. The calculation leaves out thermal and zero-point expansion."]}, "run_times": {"this_property": ["r²SCAN+rVV10 relaxation in a fixed cell, 3 runs (56 atoms, 5×5×5 k-mesh): from 8 s (1 step) to 38 s (5 steps) on 16 vCPUs, summing to 74 s.", "r²SCAN+rVV10 single point with band energies, 3 runs (56 atoms, 3×3×3 k-mesh, bands at 8 k-points): 4 to 9 s each on 16 vCPUs, summing to 17 s.", "Together these used 24 vCPU-minutes."]}}